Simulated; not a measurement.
{"formula": "CrMnPd14", "space_group": "P4/mmm", "property": "magnetocrystalline anisotropy and orbital moments", "method": {"name": "r²SCAN with spin–orbit coupling, in the projected form, by second variation, summed by tetrahedra", "program": "dft", "known_error": "On 20 ferromagnetic metals in our tests, given their measured structures and orders, it had the measured easy direction for 16 and the anisotropy constant within a factor of two for 10, but another order can reverse its sign. r²SCAN has no unique form for spins that can tilt. On 60 random magnets with small cells, in the DFT code but with smearing, older PAW data and coarser k-meshes, the spin–orbit part in its multicollinear form, which we trust less, differed from the projected form's by a median of 21%, and had the other sign for 6. In the projected form, second variation came within 10% of self-consistent runs for 56 of the 58 of those that had both."}, "notes": ["In the calculated order, spins are opposed in all of the Cr–Mn pairs at 3.90 Å and in none of the Cr–Cr pairs at 5.51 Å. The real crystal's pattern can be another.", "The anisotropy is for 0 K, and includes the dipolar energy. We haven't tested the orbital moments against measurements.", "An element's sites are numbered as they come in the structure.", "The remaining notes are on the crystal's structure and ground state.", "r²SCAN puts the magnetic metals Cr, Fe and Co too low in energy beside many of their compounds, so one that has been made can seem unstable, most of all where that element is among its competing phases.", "r²SCAN can give a metal moments that are too large, or that the real one lacks, and can choose the wrong order."], "structure": {"cell": {"a": 5.512, "c": 7.823}, "sites": [["Cr", "1a", 0, 0, 0], ["Mn", "1c", 0.5, 0.5, 0], ["Pd", "1b", 0, 0, 0.5], ["Pd", "1d", 0.5, 0.5, 0.5], ["Pd", "2e", 0, 0.5, 0.5], ["Pd", "2f", 0, 0.5, 0], ["Pd", "8r", 0.2495, 0.2495, 0.2453]], "relaxed_in": "r²SCAN", "starting_structure": "a calculated one from the Alexandria database"}, "values": {"anisotropy_constant_MJ_per_m3": -0.22, "anisotropy_energy_meV_per_magnetic_atom": -0.16, "easy_plane_at_right_angles_to": "c", "direction_is_clear_of_the_k_point_error": true, "spin_magnetisation_T": 0.18, "orbital_moments_μB": {"spins along c": {"Cr": 0.028, "Mn": 0.015, "Pd1": 0.008, "Pd2": 0.036, "Pd3": 0.034, "Pd4": 0.024, "Pd5": 0.032}, "spins along [110]": {"Cr": 0.03, "Mn": 0.016, "Pd1": 0.006, "Pd2": 0.036, "Pd3": 0.033, "Pd4": 0.03, "Pd5": 0.03}}}, "ground_state": {"method": "r²SCAN", "program": "dft", "energy_above_hull_meV_per_atom": 2, "magnetic_order": "ferrimagnetic"}, "notes_on_the_results": {"notes": ["Spin–orbit coupling is added to the collinear state by second variation. In r²SCAN the spin moments within atomic spheres are Cr −3.29, Mn 4.16, Pd1 −0.03, Pd2 0.30, Pd3 0.27, Pd4 0.23, Pd5 0.24 μB. The magnetic atoms are taken to be those of Cr and Mn.", "The spins lie in the plane at right angles to c. Along c they cost 0.164 meV per magnetic atom more, so K = −0.221 MJ/m³, to within about 0.069 from the k-points and how they are summed.", "In meV per magnetic atom, the energy along [110] less that along c is made of −0.260 from spin–orbit coupling in second variation with smearing, +0.070 from removing the smearing and +0.026 from the dipolar fields between the atoms (without a sample's shape). Half the change in each element's spin–orbit energy is Cr −0.014, Mn −0.021, Pd −0.190. That splits what two elements cause together equally between them, and would add up to the first part if second order were exact.", "Orbital moments are means over a site's atoms, projected on orthogonalised (Löwdin) atomic orbitals, in second variation, and positive where parallel to the atom's spin.", "The anisotropy field 2|K|/M would be 3.05 T, but no field, magnetic hardness or energy product is given as a value where μ₀M is under 0.2 T.", "The dipolar part is summed over the spin density of the run without spin–orbit coupling. It leaves out each atom's field on itself, taking an atom to be all the points that lie nearest to it.", "In its projected form, r²SCAN sees the spin density only along the direction that is being tested, so a tilt of the spins away from that direction has no exchange field.", "The finest k-mesh has 1,960 points. The directions' energies are summed on it by tetrahedra, which have no smearing but converge more slowly with the k-mesh. The density, the spin and orbital moments and the elements' shares have a Gaussian smearing of 0.1 eV. The PAW data and the cutoff, of 528 eV, are the defaults of the DFT code."]}, "run_times": {"this_property": ["r²SCAN single point (16 atoms, 245 k-points, spin-polarised): 28 s on 8 vCPUs (Intel Xeon).", "NumPy and SciPy, dipolar sum over the spin density: 7 s on 8 vCPUs (Intel Xeon).", "r²SCAN single point with force-theorem magnetic anisotropy, continued from the converged state (16 atoms, 245 k-points, 1,960-point k-mesh for the non-self-consistent bands, spin-polarised): 5.3 min on 8 vCPUs (Intel Xeon).", "Together these used 47 vCPU-minutes."]}}